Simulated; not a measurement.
{"formula": "Ag2Cu(SeO3)2", "space_group": "C2/m", "property": "relaxed structure and formation energy", "method": {"name": "r²SCAN+U+rVV10 (U = 3 eV on Cu)", "program": "dft", "known_error": "On oxides, oxysalts and halides of mono- and divalent Cu in our tests, each left out of the fit of its elements' energies, it missed measured formation enthalpies by 0.02 eV per atom on average. Its competing phases and elements may have used one too. Put on one zero, their energies agreed within 0.13 meV per atom in nine of ten, but about one magnetic run in fifty ended in another state."}, "notes": ["The hull is built from a list of measured and predicted phases of these elements, in the same method. Most of those were relaxed by a learned potential and then loosely by DFT, which in a few left the potential's cell as it was.", "The energies of the metals with a U, and of O₂, F₂ and Cl₂, each have a shift that is fitted to measured formation enthalpies.", "A label such as O1 counts that element's sites, in the structure's order.", "The formation energy is relative to fcc Ag, Cu's fitted energy, trigonal Se and O₂'s fitted energy.", "Our list of phases has no other structure of this formula, so none was compared.", "In our tests on ten oxides and oxychlorides of divalent Cu, the gap in r²SCAN with a U missed measured ones by 0.4 eV on average, and was from 1.0 too narrow to 0.4 too wide.", "r²SCAN+U+rVV10 can choose the wrong magnetic order, or give one to a crystal that really has none.", "Where Cu is beyond divalent, the gap and the moments can be false: r²SCAN with a U gave both to LaCuO₃, whose films are paramagnetic metals (Wang et al., arXiv:2504.07369, 2025)."], "caution": "Some of these results are doubtful; see the notes after them.", "structure": {"cell": {"a": 11.225, "b": 5.227, "c": 7.73, "beta": 134.52}, "sites": [["Ag", "4i", 0.3914, 0, 0.2328], ["Cu", "2a", 0, 0, 0], ["Se", "4i", 0.2494, 0, 0.6801], ["O", "4i", 0.3512, 0, 0.5966], ["O", "8j", 0.1693, 0.2511, 0.1145]], "relaxed_in": "r²SCAN+U+rVV10 (U = 3 eV on Cu)", "before_relaxation": {"source": "a calculated one from the Alexandria database", "space_group": "C2/m", "cell": {"a": 11.313, "b": 5.323, "c": 8.096, "beta": 130.81}, "sites": [["Ag", "4i", 0.3766, 0, 0.205], ["Cu", "2a", 0, 0, 0], ["Se", "4i", 0.2649, 0, 0.6946], ["O", "4i", 0.3705, 0, 0.615], ["O", "8j", 0.1667, 0.2485, 0.1195]]}}, "values": {"formation_energy_eV_per_atom": -0.672, "energy_above_hull_meV_per_atom": 63, "band_gap_eV": 1.26, "gap_is_direct": false, "least_direct_gap_eV": 1.49, "density_g_per_cm3": 5.48, "volume_Å3_per_atom": 14.7, "magnetic_order": "ferromagnetic", "kind_of_order_is_decided_in_this_method": false, "net_moment_μB_per_formula_unit": 1.0, "dimensions_of_bonding": 3, "is_polar": false, "nearest_neighbours_Å": {"Se–O": 1.66, "Cu–O": 1.94, "Ag–O": 2.18}, "neighbours": {"Ag": "5 O (1 at 2.18, 2 at 2.36 and 2 at 2.61 Å) and 1 Ag at 2.98 Å", "Cu": "4 O at 1.94 Å [CuO₄ square, angles 85 to 95°]", "Se": "3 O (1 at 1.66 and 2 at 1.74 Å) [SeO₃ trigonal pyramid]", "O1": "1 Se at 1.66 Å and 1 Ag at 2.18 Å (Se–O–Ag 138°)", "O2": "1 Se at 1.74 Å, 1 Cu at 1.94 Å (Se–O–Cu 130°) and 2 Ag at 2.36 and 2.61 Å"}, "shortest_distances_of_other_pairs_Å": {"Ag–Cu": 3.38}, "lowest_mixture_of_other_formulas": [{"formula": "Ag2SeO3", "space_group": "P2_1/c", "share_of_atoms": 0.545, "formation_energy_eV_per_atom": -0.619, "structure_is_from": "the Materials Project"}, {"formula": "CuSeO3", "space_group": "Pbca", "share_of_atoms": 0.455, "formation_energy_eV_per_atom": -0.875, "structure_is_from": "the Materials Project"}], "energy_above_that_mixture_meV_per_atom": 63}, "notes_on_the_results": {"notes": ["DFT reaches this structure both by itself and after a learned potential has taken the relaxation's first steps. No distortion of lower symmetry was looked for, except any that an order of spins or orbitals brings, so the crystal may be unstable against one.", "Another state ties with parallel spins, which are shown by convention.", "The crystal's strongest bonds, judged by their lengths, formed layers before its relaxation, and now form a three-dimensional network. A bond that joins them, Ag–Ag, has shortened from 3.63 to 2.98 Å.", "The magnetic order is undecided, since the lowest states are too close to rank with confidence.", "The gap depends on the order: in r²SCAN+U+rVV10 and on the same k-points, another state, with opposed spins and no net moment, has a gap that is 0.09 eV wider.", "Occupations of the d shells' natural orbitals, out of 1 for each spin, with U = 3 eV on Cu: Cu, majority 1.00 × 2, 0.99 × 2, 0.98 and minority 1.00 × 2, 0.99, 0.98, 0.38.", "The electrons with a U may settle in several states, and this is the lowest that a search found in this cell.", "The band gap runs from the top of the valence bands at a point near k = (0, 0.54, 0) in the majority spin to the bottom of the conduction bands at the zone-boundary point k = (0.5, 0.5, −0.5) in the other. The least direct gap within one spin lies at a point near k = (0, 0.47, 0). Here k is in the reciprocal axes of the conventional cell."]}, "run_times": {"relaxation_and_ground_state": ["The learned potential PET-MAD, first guess at the structure, which DFT may not use (11 atoms): 14 s on 4 vCPUs (AMD EPYC).", "r²SCAN+U+rVV10 single point, 9 runs (11 atoms): from 7 s (48 k-points, light settings) to 22 s (60 k-points, spin-polarised) on 4 vCPUs (AMD EPYC), summing to 2.2 min.", "r²SCAN+U+rVV10 single point, 13 runs (spin-polarised): from 8 s (11 atoms, 128 k-points, light settings) to 60 s (44 atoms, 32 k-points, light settings) on 16 vCPUs (AMD EPYC), summing to 3.8 min.", "r²SCAN+U+rVV10 search for the lowest filling of the orbitals, 3 runs (11 atoms, spin-polarised, light settings): from 15 s to 17 s (both of those: 18 k-points) on 4 vCPUs (AMD EPYC), summing to 48 s.", "r²SCAN+U+rVV10 relaxation, 6 runs (spin-polarised): from 9 s (11 atoms, 48 k-points, 2 steps) to 40 s (22 atoms, 24 k-points, 13 steps) on 16 vCPUs (AMD EPYC), summing to 1.9 min.", "r²SCAN+U+rVV10 single point with band energies, 2 runs (11 atoms, 256 k-points, spin-polarised): 16 s (bands at 40 k-points) and 18 s (bands at 111 k-points) on 16 vCPUs (AMD EPYC).", "Together these used 1.9 vCPU-hours."]}}